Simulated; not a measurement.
{"formula": "Ca2Ir3", "space_group": "Immm", "property": "a calculation that gave no result", "of": {"calculation": "magnetocrystalline anisotropy", "settings": {"functional": "r2SCAN", "self-consistent": false}}, "method": {"name": "magnetocrystalline anisotropy, for the crystal as relaxed in r²SCAN", "program": "dft"}, "notes": ["The remaining notes are on the crystal's structure and ground state.", "The magnetic orders were compared without spin–orbit coupling, which is strong on Ir, and can change which is lowest.", "r²SCAN can give a metal moments that are too large, or that the real one lacks, and can choose the wrong order."], "structure": {"cell": {"a": 4.396, "b": 5.171, "c": 9.036}, "sites": [["Ca", "4i", 0, 0, 0.3012], ["Ir", "2b", 0, 0.5, 0.5], ["Ir", "4g", 0, 0.2637, 0]], "relaxed_in": "r²SCAN", "starting_structure": "a calculated one from the Alexandria database"}, "ground_state": {"method": "r²SCAN", "program": "dft", "energy_above_hull_meV_per_atom": 54, "magnetic_order": "antiferromagnetic"}, "notes_on_the_results": {"notes": ["The anisotropy is not settled, since the spins' response to spin–orbit coupling could not be solved."]}, "run_times": {"this_calculation": ["r²SCAN single point with force-theorem magnetic anisotropy, stopped by an error (10 atoms, 216 k-points, spin-polarised): 48 s on 16 vCPUs (Intel Xeon)."]}}